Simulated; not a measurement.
{"formula": "K4US5", "space_group": "I4", "property": "relaxed structure and formation energy", "method": {"name": "r²SCAN+rVV10", "program": "dft", "known_error": "On compounds of Pa to Cm in our tests, with or without rVV10, it missed over 50 measured formation enthalpies by 0.07 to 0.08 eV per atom and 147 volumes by 2.2% on average. Its competing phases and elements may have used any of our builds. Put on one zero, their energies agreed within 0.13 meV per atom in nine of ten, but about one magnetic run in fifty ended in another state."}, "notes": ["A learned potential took the relaxation's first steps, and DFT finished it. No distortion of lower symmetry was looked for, except any that an order of spins or orbitals brings, so the crystal may be unstable against one.", "The values with spin–orbit coupling rest on a further run, with no atom moved. All the others leave it out. With Pa to Cm we haven't tested the coupling's effect on the formation energy against measurement, and it can differ much between functionals and between programs.", "The hull is built from a list of measured and predicted phases of these elements, in the same method. Most of those were relaxed by a learned potential and then loosely by DFT, which in a few left the potential's cell as it was.", "In our tests the cohesive energies of Th to Cm missed by up to 1 eV per atom.", "A label such as S1 counts that element's sites, in the structure's order.", "The formation energy is relative to bcc K, α-U and orthorhombic S₈.", "Our list of phases has no other structure of this formula, so none was compared.", "Uranium has no stable isotope, so this crystal is radioactive.", "The gap in r²SCAN+rVV10 is typically 20 to 30% too narrow, by our tests.", "With spin–orbit coupling a gap in r²SCAN+rVV10 is usually too narrow, so it needn't be nearer the real one than the gap without."], "structure": {"cell": {"a": 9.67, "c": 6.06}, "sites": [["K", "8c", 0.0913, 0.3046, 0], ["U", "2a", 0, 0, 0.4755], ["S", "2a", 0, 0, 0.051], ["S", "8c", 0.0832, 0.2455, 0.5011]], "relaxed_in": "r²SCAN+rVV10", "before_relaxation": {"source": "a calculated one from the Alexandria database", "space_group": "I4", "cell": {"a": 9.977, "c": 6.142}, "sites": [["K", "8c", 0.1047, 0.2975, 0], ["U", "2a", 0, 0, 0.4727], ["S", "2a", 0, 0, 0.0551], ["S", "8c", 0.0739, 0.2413, 0.5005]]}}, "values": {"formation_energy_eV_per_atom": -1.47, "energy_above_hull_meV_per_atom": 62, "cohesive_energy_eV_per_atom": 3.98, "band_gap_eV": 1.13, "gap_is_direct": true, "least_direct_gap_eV": 1.13, "density_g_per_cm3": 3.25, "volume_Å3_per_atom": 28.34, "magnetic_order": "none", "formation_energy_with_spin_orbit_eV_per_atom": -1.485, "band_gap_with_spin_orbit_eV": 0.91, "least_direct_gap_with_spin_orbit_eV": 0.99, "dimensions_of_bonding": 3, "is_polar": true, "nearest_neighbours_Å": {"U–S": 2.51, "K–S": 3.08}, "neighbours": {"K": "6 S at 3.08 to 3.52 Å [KS₆ octahedron, uneven bonds, angles 68 to 102°]", "U": "6 S (4 at 2.51, 1 at 2.57 and 1 at 3.49 Å) [US₆ octahedron, uneven bonds, angles 86 to 94°]", "S1": "2 U at 2.57 and 3.49 Å and 4 K at 3.09 Å", "S2": "1 U at 2.51 Å and 5 K at 3.08 to 3.52 Å"}, "lowest_mixture_of_other_formulas": [{"formula": "K3US4", "space_group": "P2/c", "share_of_atoms": 0.8, "formation_energy_eV_per_atom": -1.636, "structure_is_from": "Alexandria"}, {"formula": "K2S2", "space_group": "P-62m", "share_of_atoms": 0.2, "formation_energy_eV_per_atom": -1.119, "structure_is_from": "the Materials Project"}], "energy_above_that_mixture_meV_per_atom": 62}, "notes_on_the_results": {"notes": ["Through its 6 S, U shares corners with 2 U (U–S–U 180°). That count leaves out K.", "No moments survive from a start with parallel spins.", "The band gap is direct, at the zone-boundary point k = (1, 0, 0). The conduction bands are as low at the zone-boundary point k = (0.5, 0, 0.5), to within 0.01 eV. Here k is in the reciprocal axes of the conventional cell."]}, "run_times": {"relaxation_and_ground_state": ["The learned potential PET-OMat, first guess at the structure, which DFT may not use (10 atoms): 8 s on 4 vCPUs (AMD EPYC).", "r²SCAN+rVV10 single point, 3 runs (10 atoms): from 10 s (24 k-points) to 29 s (32 k-points, spin-polarised) on 4 vCPUs (Intel Xeon), summing to 58 s.", "r²SCAN+rVV10 relaxation (10 atoms, 32 k-points, 7 steps): 6.0 min on 4 vCPUs (Intel Xeon).", "r²SCAN+rVV10 single point with band energies, 2 runs (10 atoms, 32 k-points): 16 s (bands at 25 k-points) and 22 s (bands at 45 k-points) on 4 vCPUs (Intel Xeon).", "r²SCAN+rVV10+SOC single point with band energies, 2 runs (10 atoms, 24 k-points): 8 s (with a search for the band edges over many further k-points) and 10 s (bands at 8 k-points) on 16 vCPUs.", "Together these used 36 vCPU-minutes."]}}